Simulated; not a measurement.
{"formula": "AgCu2PS4", "space_group": "Pmn2_1", "property": "point defect", "of": {"defect": "V on Cu's site"}, "method": {"name": "r²SCAN supercell at one k-point, searched from several starting structures in PBEsol, corrected for its size, and set against HSE06's band edges", "program": "VASP 6.6.1, with our DFT code for the band edges and the permittivity, and pydefect 0.10.1 for the correction", "known_error": "Twenty-nine levels of Ti to Cu, nearly all in tetrahedral semiconductors, were 0.2 eV from measured ones on average, but both in gaps of over 3.5 eV were 0.8 too high; formation energies were 0.5 eV off for Schottky and Frenkel pairs, nearly all in halides, and a like calculation of neutral oxygen vacancies was 0.8 eV off."}, "notes": ["Charges from +4 to −4 were calculated, in a supercell of 64 atoms whose images lie 11.6 Å apart. There, at one mean-value k-point, away from Γ, VASP relaxed 49 defect structures with PBEsol, and then, with r²SCAN, the best at each charge that the defect held. A relaxation stops, often at its first step in the second functional, once it is predicted to gain under 4 meV more in the first or 8 meV in the second, and that gain is counted. One that runs out of steps may have up to 50 meV left. The size correction (after Kumagai and Oba) uses a static permittivity of 9.3 to 9.8 by axis.", "The remaining notes are on the crystal's structure and ground state.", "r²SCAN puts Cu's and Ag's filled d levels too high, so such a compound's gap is typically 0.6 to 1.1 eV too narrow, and can close."], "caution": "Some of these results are doubtful; see the notes after them.", "structure": {"cell": {"a": 7.634, "b": 6.267, "c": 6.176}, "sites": [["Ag", "2a", 0, 0.1481, 0], ["Cu", "4b", 0.2486, 0.3189, 0.501], ["P", "2a", 0, 0.813, 0.5087], ["S", "2a", 0, 0.1344, 0.5936], ["S", "2a", 0, 0.7789, 0.1741], ["S", "4b", 0.2204, 0.6624, 0.6334]], "relaxed_in": "r²SCAN", "starting_structure": "a calculated one from the Materials Project"}, "values": {"host_band_gap_eV": 2.42, "stable_charges": [2, 1, 0, -2, -3], "transition_levels": [{"charges": "+2/+1", "above_valence_band_eV": 0.42, "below_conduction_band_eV": 2.0}, {"charges": "+1/0", "above_valence_band_eV": 1.48, "below_conduction_band_eV": 0.95}, {"charges": "0/-2", "above_valence_band_eV": 1.82, "below_conduction_band_eV": 0.6}, {"charges": "-2/-3", "above_valence_band_eV": 2.31, "below_conduction_band_eV": 0.11}], "formation_energy_with_fermi_level_at_valence_band_top_eV": {"+2": 0.94, "+1": 1.36, "0": 2.84, "-1": 4.83, "-2": 6.49, "-3": 8.8, "-4": 11.56}, "formation_energy_with_fermi_level_in_mid_gap_eV": 2.58, "growth_for_these_energies": {"favours_the_defect": "most", "chemical_potentials_from_elements_at_0_K_eV": {"V": -2.9, "Cu": -0.53}, "in_equilibrium_with": ["solid Cu₃PS₄ from the Materials Project", "solid Ag₂PS₃ from the Materials Project", "solid Cu₃VS₄ from the Materials Project"]}, "unpaired_electrons": {"+2": 2, "+1": 3, "0": 2, "-2": 0, "-3": 1}, "capture_of_a_carrier": {"charge_before": 0, "captures": "hole", "zero_phonon_line_eV": 1.48, "relaxation_energy_eV": 0.75, "mean_phonon_energy_meV": 17, "huang_rhys_factor": 43.7, "classical_barrier_to_nonradiative_capture_eV": 0.17, "emission_peak_if_radiative_eV": 0.72, "emission_width_at_300_K_eV": 0.47}}, "ground_state": {"method": "r²SCAN", "program": "our DFT code", "energy_above_hull_meV_per_atom": 0, "magnetic_order": "none"}, "notes_on_the_results": {"notes": ["Aligned by the mean electrostatic potential, HSE06's valence-band top lies 0.68 eV below r²SCAN's, and its conduction-band bottom 0.20 eV above r²SCAN's, whose gap is 1.53 eV with the supercell's settings. Unless it is said below, a deep level stays put while those edges move, so its depth changes by that edge's shift.", "The level (0/−2) takes more than one electron at once (negative U), and there the charge −1 lies 0.17 eV higher.", "At a charge of +2, with two unpaired electrons and 86% of the atoms' spin on one V, it has 4 S at 2.34 to 2.38 Å, where Cu had 4 S at 2.28 to 2.31 Å. At a charge of +1, with three unpaired electrons and 91% of the atoms' spin on one V, it has 4 S at 2.38 to 2.44 Å, where Cu had 4 S at 2.28 to 2.31 Å. At a charge of 0, with two unpaired electrons and 82% of the atoms' spin on one V, it has 4 S at 2.15 to 2.40 Å, where Cu had 4 S at 2.28 to 2.31 Å, and lies 0.3 Å off the site. At a charge of −2, it has 3 S at 2.13 Å and 1 P at 2.53 Å, where Cu had 4 S at 2.28 to 2.31 Å, and lies 1.1 Å off the site, and 3 S atoms have moved 0.8 to 1.0 Å off their sites. At a charge of −3, with one unpaired electron and 81% of the atoms' spin on one V, it has 3 S at 2.18 Å and 1 P at 2.49 Å, where Cu had 4 S at 2.28 to 2.31 Å, and lies 1.2 Å off the site, and 3 S atoms have moved 0.8 to 1.1 Å off their sites.", "At a charge of −4 it or the atoms near it can rearrange, but the best such structure that was found misses being stable by 0.34 eV where it comes nearest: it has 4 S at 2.13 to 2.25 Å, where Cu had 4 S at 2.28 to 2.31 Å, and lies 0.8 Å off the site, and 3 S atoms have moved 0.9 to 1.2 Å off their sites.", "At a charge of 0 the defect can capture a hole from the valence-band top, which frees 1.48 eV. The atoms then move, by 5.5 amu^½ Å in mass-weighted distance, and give 0.75 eV to phonons, so the emission peaks at 0.72 eV. By the forces that set off that motion, the phonons' mean energy is 17 meV, and so the Huang–Rhys factor is 44. That makes the band 0.27 eV wide at half its height in the cold, and 0.47 eV at 300 K. The two states' parabolas cross 0.17 eV up, which is the classical barrier to capture without light. Any error in HSE06's gap passes into these energies. Stiff modes rule the phonons' mean energy, so the Huang–Rhys factor is a lower bound. This isn't the light of a transition within V's own d or f shells, which wasn't calculated. In our tests in GaN, this method's emission peaks were 0.15 to 0.9 eV too low.", "Where V has a partly filled d or f shell, its levels are less sure, since r²SCAN misplaces such a shell. That near the conduction-band bottom, and at so high a charge, (−2/−3) may not lie in the gap at all, given the error of the correction for the cell's size.", "With the Fermi level at the valence-band top, the formation energy is 3.63 eV at a charge of +4. By these runs that charge is never stable, and in a larger cell the defect may not keep it.", "The size correction reaches 2.9 eV, so the energy at a charge of −3 and −4 is less sure. The level (+2/+1) lies inside r²SCAN's own valence band, and would leave the gap if it moved with that edge to HSE06's. The level (−2/−3) lies inside r²SCAN's own conduction band, and would leave the gap if it moved with that edge to HSE06's. Only the nearest neighbours are listed, so longer bonds may be left out. HSE06 often makes so wide a gap too narrow, by a few tenths of an eV or, in the widest, by over 2 eV, so levels may lie further from one edge or both than is given, and one just inside the true gap may be missed. The edges' error also passes into the formation energies of charged states, and of those with a shallow or localised carrier."]}, "run_times": {"this_property": ["Our DFT code, r²SCAN single point (16 atoms, 36 k-points): 14 s on 4 vCPUs (AMD EPYC).", "Our DFT code, HSE06 single point with band energies (16 atoms, 36 k-points, bands at 4 k-points): 96 s on 16 vCPUs (AMD EPYC).", "Our DFT code, r²SCAN single point with band energies (16 atoms, 64 k-points, bands at 4 k-points): 18 s on 4 vCPUs (AMD EPYC).", "Our DFT code, r²SCAN DFPT Γ-point phonons, permittivity and Born charges with their ground state (16 atoms, 54 k-points, 54-point k-mesh for the density and further k-points of its own for the field's response): 81 s on 16 vCPUs (AMD EPYC).", "pydefect, finite-size charge corrections, 57 runs: 2 to 3 s each on 4 vCPUs, summing to 2.0 min.", "Its runs, timed or not, include those on the perfect crystal, and any on an element, but not those behind its hull of competing phases."]}}